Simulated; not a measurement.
{"formula": "C9H7BrCuN3O2", "space_group": "P-1", "property": "Bader charges", "method": {"name": "r²SCAN+rVV10, with Bader's analysis of the density", "program": "our DFT code", "known_error": "In our tests on over 100 crystals, our DFT code's and VASP's mean charges of an element differed by 0.01 e in the median, and by about 0.3 e at most, in perchlorates, where our DFT code's match a calculation with all the electrons."}, "notes": ["Sites are numbered by element in the order of the structure's list, and are given only where an element's atoms differ by 0.05 e or more.", "A Bader charge is not an oxidation state: in a salt it's usually smaller, and in an alloy it also counts how the atoms share the space.", "Our own script averages the atoms' charges, and gives any maximum of the density on a bond between two like atoms of a non-metal or metalloid to those atoms.", "The remaining notes are on the crystal's structure and ground state.", "r²SCAN binds monovalent Cu in halides too weakly against divalent Cu and the metal, by 0.3 to 0.5 eV for each Cu atom in our tests against measurement. So it makes the real CuCl, CuBr and CuI unstable, and halides with less Cu too stable.", "r²SCAN+rVV10 puts Cu's and Ag's filled d levels too high, so such a compound's gap is typically 0.6 to 1.1 eV too narrow, and can close."], "caution": "The crystal's structure or ground state is in some doubt; see the notes after the results.", "structure": {"cell": {"a": 3.817, "b": 6.545, "c": 18.877, "alpha": 93.52, "beta": 91.83, "gamma": 96.35}, "sites": [["Cu", "2i", 0.1232, 0.198, 0.0222], ["C", "2i", -0.0036, 0.9107, 0.8284], ["C", "2i", 0.1529, 0.6196, 0.8501], ["C", "2i", 0.2036, 0.8342, 0.4307], ["C", "2i", 0.474, 0.3469, 0.746], ["C", "2i", 0.3789, 0.5392, 0.7302], ["C", "2i", 0.442, 0.5116, 0.3894], ["C", "2i", 0.3482, 0.7053, 0.3745], ["C", "2i", 0.6106, 0.2255, 0.6935], ["C", "2i", 0.4215, 0.6113, 0.6627], ["O", "2i", 0.1733, 0.78, 0.492], ["O", "2i", 0.1117, 0.0097, 0.4103], ["N", "2i", -0.0023, 0.2254, 0.1198], ["N", "2i", 0.1303, 0.8487, 0.7688], ["N", "2i", 0.2309, 0.6619, 0.783], ["H", "2i", 0.1113, 0.9444, 0.1639], ["H", "2i", 0.2106, 0.4835, 0.8757], ["H", "2i", 0.0076, 0.0892, 0.4509], ["H", "2i", 0.4416, 0.2914, 0.7986], ["H", "2i", 0.4072, 0.4571, 0.442], ["H", "2i", 0.6843, 0.0757, 0.7049], ["H", "2i", 0.345, 0.7605, 0.6516], ["Br", "2i", 0.4027, 0.7583, 0.053]], "relaxed_in": "r²SCAN+rVV10", "starting_structure": "a measured one from the Crystallography Open Database"}, "values": {"mean_charges_e": {"Cu": 0.57, "C": 0.45, "O": -1.24, "N": -0.99, "H": 0.2, "Br": -0.59}, "charges_of_unlike_sites_e": {"C1": 1.07, "C2": 1.05, "C3": 1.64, "C4": -0.01, "C5": 0.32, "C6": 0.0, "C7": -0.01, "C8": 0.0, "C9": 0.03, "N1": -1.29, "N2": -0.73, "N3": -0.94, "H1": 0.13, "H2": 0.18, "H3": 0.66, "H4": 0.07, "H5": 0.11, "H6": 0.11, "H7": 0.12}, "mean_basin_volumes_Å3": {"Cu": 15.0, "C": 9.1, "O": 17.0, "N": 12.3, "H": 4.9, "Br": 31.7}}, "ground_state": {"method": "r²SCAN+rVV10", "program": "our DFT code", "energy_above_hull_meV_per_atom": 228, "magnetic_order": "none"}, "notes_on_the_results": {"notes": ["The remaining notes are on the crystal's structure and ground state.", "The crystal's relaxation moved far from the starting structure.", "Its volume ends 10% smaller and its cell's b ends 13% shorter than in the measured structure from which it began. The calculation leaves out thermal and zero-point expansion."]}, "run_times": {"this_property": ["Our DFT code, r²SCAN+rVV10 single point with Bader charges (46 atoms, 90 k-points): 36 s on 16 vCPUs (AMD EPYC)."]}}